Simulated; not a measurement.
{"formula": "WSe2", "space_group": "P6_3/mmc", "property": "a dopant's or impurity's charge states, levels and formation energy", "of": {"defect": "Ge on Se's site"}, "series": ["Guests on Se's site in WSe2 (P6_3/mmc)", "Ge on Se's site in different crystals"], "results": {"r²SCAN+rVV10": {"method": {"name": "r²SCAN+rVV10 supercell at one k-point, searched from several starting structures in PBEsol, corrected for its size, and set against HSE06's band edges, with the energies of the states that are stable or nearly so from a larger supercell of 114 atoms at four k-points", "program": "VASP 6.6.1 for the supercells and the alignment of the band edges, and our DFT code for the host's permittivities, gap in HSE06 and competing phases, with our own scripts for the search, the relaxations and the size correction", "known_error": "As it's run here, against 16 measured levels of s and p elements on a site (12 in Si or Ge), this method was 0.09 eV off on average, or 7% of the gap (34% at worst), where guessing mid-gap is 31% off. That passed our mark. It gave no value for 2 more. The tests of the method as it's run here weren't blind: the calculation, and our rules for which values count, were refined after results on those cases had been seen, though nothing was fitted to them. Formation energies were checked only for 8 interstitial 3d metals in Si, and were 0.43 eV (16%) from measured ones on average, and mostly too low.", "formation_energies": "They are VASP's, all raised by 0.03 eV, which is our DFT code's difference from it on single points at a charge of −1, each with its own elements. That is because VASP's PAW files here are lighter."}, "values": {"host_band_gap_in_HSE06_eV": 1.5, "stable_charges": [0, -1, -2], "transition_levels": [{"charges": "0/-1", "above_valence_band_eV": 0.43, "below_conduction_band_eV": 1.07}, {"charges": "-1/-2", "above_valence_band_eV": 1.07, "below_conduction_band_eV": 0.43}], "formation_energy_with_fermi_level_at_valence_band_top_eV": {"+2": 3.1, "+1": 2.56, "0": 2.24, "-1": 2.67, "-2": 3.75}, "formation_energy_with_fermi_level_in_mid_gap_eV": 1.92, "growth_for_these_energies": {"favours_the_defect": "most", "chemical_potentials_from_elements_at_0_K_eV": {"Ge": 0.0, "Se": -0.92}, "in_equilibrium_with": ["elemental Ge", "elemental W"]}, "unpaired_electrons": {"0": null, "-1": 1, "-2": 0}}, "bader_charges": {"method": "Bader's partition of r²SCAN+rVV10's density in our DFT code, on VASP's structures and spins, in units of e. They are usually much smaller than formal charges.", "by_the_cell's_charge": {"0": {"guest": -0.02, "atom_that_it_replaces": -0.59, "nearest_neighbours": [{"element": "W", "count": 3, "mean_charge": 1.02, "in_the_perfect_crystal": 1.18}, {"element": "Se", "count": 1, "mean_charge": -0.58, "in_the_perfect_crystal": -0.59}]}, "−1": {"guest": -0.14, "atom_that_it_replaces": -0.59, "nearest_neighbours": [{"element": "W", "count": 3, "mean_charge": 1.0, "in_the_perfect_crystal": 1.18}]}, "−2": {"guest": -0.21, "atom_that_it_replaces": -0.59, "nearest_neighbours": [{"element": "W", "count": 3, "mean_charge": 0.97, "in_the_perfect_crystal": 1.18}]}}}, "second_code": {"method": "Our DFT code repeated the stable states in r²SCAN+rVV10 as single points on VASP's structures and spins, with its own PAW files and its own energies of the elements. It then searched each for a lower electronic state, with the spin free and the atoms held. The structures, the band edges, any change in a larger supercell and any hydrogen-like estimate are taken from the first calculation, so those aren't checked.", "levels_above_valence_band": {"(0/−1)": {"VASP_eV": 0.43, "dft_eV": 0.42, "difference_as_percent_of_the_gap": -1.1}, "(−1/−2)": {"VASP_eV": 1.07, "dft_eV": 1.07, "difference_as_percent_of_the_gap": -0.3}}, "formation_energy_from_the_elements_in_mid_gap": {"VASP_eV": 2.81, "dft_eV": 2.84, "difference_as_percent": 1.2}, "search_by_charge": {"0": "It found no state more than 0.05 eV lower.", "−1": "It found no state more than 0.05 eV lower.", "−2": "It found no state more than 0.05 eV lower."}}, "g0w0": {"method": "Our DFT code ran G₀W₀ from r²SCAN, without spin–orbit coupling, on the host's own cell, with a k-mesh of 5×5×2, and on the defect's closed shells, with the supercell's 54 sites and one k-point. A closed shell's quasiparticle gives the level with the atoms held, and our own code corrects that for the cell's size, taking its charge as a point. It also adds the change that treating the layers as dielectric slabs makes to r²SCAN+rVV10's level in that cell. VASP's energy of the relaxation that follows is added where an electron leaves, and subtracted where one arrives. A level that takes several electrons at once is the mean of its steps. These levels weren't converged in the cell's size or checked against measurements, and a d or f level can depend strongly on the functional from which G₀W₀ starts.", "host's_gap_eV": 1.48, "levels": {"(0/−1)": {"r²SCAN+rVV10's_level_as_percent_of_HSE06's_gap": 29, "G₀W₀'s_level_above_its_valence_band_eV": 0.52, "as_percent_of_its_gap": 35, "steps": [{"from_charge": 0, "to_charge": -1, "G₀W₀'s_level_with_the_atoms_held_eV": 0.81, "r²SCAN+rVV10's_relaxation_energy_eV": 0.32, "change_in_a_larger_supercell_eV": 0.03}]}, "(−1/−2)": {"r²SCAN+rVV10's_level_as_percent_of_HSE06's_gap": 71, "G₀W₀'s_level_above_its_valence_band_eV": 1.16, "as_percent_of_its_gap": 78, "steps": [{"from_charge": -2, "to_charge": -1, "G₀W₀'s_level_with_the_atoms_held_eV": 0.98, "r²SCAN+rVV10's_relaxation_energy_eV": 0.16, "change_in_a_larger_supercell_eV": 0.02}]}}}}, "HSE06": {"method": {"name": "HSE06 supercell at one k-point, with the atoms relaxed from where r²SCAN+rVV10 left them after a search in PBEsol, and corrected for its size, with r²SCAN+rVV10's changes of energy in a larger supercell of 114 atoms at four k-points", "program": "Our DFT code, after the semilocal runs in VASP 6.6.1, with our own scripts for the search, the relaxations and the size correction", "known_error": "As it's run here, against 18 measured levels of s and p elements on a site (13 in Si or Ge), this method was 0.08 eV off on average, or 9% of the gap (36% at worst), and mostly too high, where guessing mid-gap is 32% off. That passed our mark. The tests of the method as it's run here weren't blind: the calculation, and our rules for which values count, were refined after results on those cases had been seen, though nothing was fitted to them."}, "values": {"host_band_gap_eV": 1.51, "stable_charges": [0, -1, -2], "transition_levels": [{"charges": "0/-1", "above_valence_band_eV": 0.41, "below_conduction_band_eV": 1.11}, {"charges": "-1/-2", "above_valence_band_eV": 1.05, "below_conduction_band_eV": 0.46}], "capture_of_a_carrier": {"check_of_the_relaxation_energy": {"method": "r²SCAN+rVV10 in VASP, on its own structures, corrected for each cell's size", "in_the_first_supercell_at_one_k_point_eV": 0.16, "in_114_atoms_with_four_k_points_eV": 0.17}, "charge_before": -2, "captures": "hole", "zero_phonon_line_eV": 1.05, "relaxation_energy_eV": 0.17, "mean_phonon_energy_meV": 22, "huang_rhys_factor": 7.6, "classical_barrier_to_nonradiative_capture_eV": 1.19, "emission_peak_if_radiative_eV": 0.89, "emission_width_at_300_K_eV": 0.22}}}, "DD-RSH-CAM": {"method": {"name": "DD-RSH-CAM supercell at one k-point, with the atoms relaxed from where r²SCAN+rVV10 left them after a search in PBEsol, and corrected for its size, with r²SCAN+rVV10's changes of energy in a larger supercell of 114 atoms at four k-points", "program": "Our DFT code, after the semilocal runs in VASP 6.6.1, with our own scripts for the search, the relaxations and the size correction", "known_error": "As it's run here, against 16 measured levels of s and p elements on a site (13 in Si or Ge), this method was 0.10 eV off on average, or 10% of the gap (42% at worst), and mostly too high, where guessing mid-gap is 31% off. That passed our mark. It gave no value for 2 more. The tests of the method as it's run here weren't blind: the calculation, and our rules for which values count, were refined after results on those cases had been seen, though nothing was fitted to them."}, "values": {"host_band_gap_eV": 1.51, "stable_charges": [0, -1, -2], "transition_levels": [{"charges": "0/-1", "above_valence_band_eV": 0.44, "below_conduction_band_eV": 1.07}, {"charges": "-1/-2", "above_valence_band_eV": 1.05, "below_conduction_band_eV": 0.46}], "capture_of_a_carrier": {"check_of_the_relaxation_energy": {"method": "r²SCAN+rVV10 in VASP, on its own structures, corrected for each cell's size", "in_the_first_supercell_at_one_k_point_eV": 0.16, "in_114_atoms_with_four_k_points_eV": 0.17}, "charge_before": -2, "captures": "hole", "zero_phonon_line_eV": 1.05, "relaxation_energy_eV": 0.14, "mean_phonon_energy_meV": 21, "huang_rhys_factor": 6.6, "classical_barrier_to_nonradiative_capture_eV": 1.49, "emission_peak_if_radiative_eV": 0.91, "emission_width_at_300_K_eV": 0.2}}}}, "formation_energy_from_the_elements_in_mid_gap": {"about": "The guest comes from its element at 0 K, and any atom that it replaces returns to its own, so no compound limits their chemical potentials. The Fermi level is in the middle of HSE06's gap, and each method has its own lowest charge there. The elements have r²SCAN's structures and magnetic orders in each method, but for weak moments and moves worth under 0.05 eV, and any change that r²SCAN found in a larger supercell is added in each. Unless it's noted otherwise, the r²SCAN and rev-vdW-DF2 values are VASP's, shifted by our DFT code's difference from it on single points in r²SCAN. The HSE06 value comes from the same code and supercells as its levels, with no dispersion forces. The rev-vdW-DF2 value comes from single points in VASP on r²SCAN's structures and spins, at each charge within 0.5 eV of the lowest in r²SCAN. HSE06's and rev-vdW-DF2's formation energies haven't been checked against measurements.", "r²SCAN+rVV10": {"program": "VASP, shifted towards our DFT code", "charge": -1, "energy_eV": 2.84}, "HSE06": {"program": "our DFT code", "charge": -1, "energy_eV": 2.8, "by_charge_with_fermi_level_at_valence_band_top_eV": {"0": 3.15, "−1": 3.56, "−2": 4.61}}, "rev-vdW-DF2": {"program": "VASP, shifted towards our DFT code", "charge": -1, "energy_eV": 2.69}, "agreement": {"on_the_sign": "they agree", "spread_eV": 0.15, "spread_as_percent_of_the_mean_size": 5}}, "explaining_quantities": {"about": "These are for the first supercell, and the charges that came out stable, except those whose energy is only an estimate. Each functional relaxes from the last one's structure, and stops once it's predicted to gain under 8 meV more (16 in r²SCAN, after its first step), so distances may be a few hundredths of an Å off its own minimum, or still the last one's. One k-point can split bonds that should be equal, by as much as 6% for a soft centre in a narrow gap, and so a splitting of that size doesn't show a real distortion. A guest's move off its site may be false too. Orbitals are Kohn–Sham ones at the supercell's one k-point, which misses the band edges, and count from that functional's own valence-band top with no correction for the cell's charge, so they aren't transition levels. The nearest atoms needn't all be bonded.", "host_band_edges_on_r²SCAN+rVV10's_structure_with_the_mean_potentials_aligned": {"r²SCAN+rVV10": {"valence_band_top_eV": 0.0, "conduction_band_bottom_eV": 1.12}, "HSE06": {"valence_band_top_eV": -0.2, "conduction_band_bottom_eV": 1.3}}, "host_static_permittivity_in_r²SCAN_principal_values": [6.3, 14.6, 14.6], "r²SCAN+rVV10": {"moments_and_shares": "within VASP's atomic spheres", "nearest_atoms_of_the_replaced_atom_Å": {"W": [2.52, 2.53, 2.53]}, "by_charge": {"0": {"is_settled": false, "nearest_atoms_Å": {"W": [2.46, 2.46, 2.46], "Se": [2.9]}, "guest_off_its_site_Å": 0.24, "largest_move_of_a_host_atom_Å": 0.18, "the_cell's_moment_μB": 0, "highest_filled_orbital": {"eV": -0.24, "percent_on_the_guest": 4}, "lowest_empty_orbital": {"eV": 0.56, "percent_on_the_guest": 28}}, "-1": {"no_atom_moved_in_this_functional": true, "nearest_atoms_Å": {"W": [2.53, 2.55, 2.55]}, "guest_off_its_site_Å": 0.03, "largest_move_of_a_host_atom_Å": 0.07, "the_cell's_moment_μB": 1, "moment_on_the_guest_μB": 0.26, "highest_filled_orbital": {"eV": 0.21, "percent_on_the_guest": 13}, "lowest_empty_orbital": {"eV": 0.83, "percent_on_the_guest": 26}}, "-2": {"no_atom_moved_in_this_functional": true, "nearest_atoms_Å": {"W": [2.6, 2.62, 2.63]}, "guest_off_its_site_Å": 0.17, "largest_move_of_a_host_atom_Å": 0.04, "the_cell's_moment_μB": 0, "highest_filled_orbital": {"eV": 0.58, "percent_on_the_guest": 21}, "lowest_empty_orbital": {"eV": 1.52, "percent_on_the_guest": 0}}}}, "HSE06": {"moments_and_shares": "Hirshfeld's and Voronoi's, in our DFT code", "nearest_atoms_of_the_replaced_atom_Å": {"W": [2.52, 2.52, 2.52]}, "by_charge": {"0": {"nearest_atoms_Å": {"W": [2.46, 2.46, 2.46], "Se": [2.88]}, "guest_off_its_site_Å": 0.23, "largest_move_of_a_host_atom_Å": 0.18, "the_cell's_moment_μB": 0, "highest_filled_orbital": {"eV": -0.28, "percent_on_the_guest": 4}, "lowest_empty_orbital": {"eV": 0.93, "percent_on_the_guest": 37}}, "-1": {"no_atom_moved_in_this_functional": true, "nearest_atoms_Å": {"W": [2.52, 2.54, 2.54]}, "guest_off_its_site_Å": 0.03, "largest_move_of_a_host_atom_Å": 0.07, "the_cell's_moment_μB": 1, "moment_on_the_guest_μB": 0.44, "highest_filled_orbital": {"eV": 0.19, "percent_on_the_guest": 18}, "lowest_empty_orbital": {"eV": 1.21, "percent_on_the_guest": 34}}, "-2": {"no_atom_moved_in_this_functional": true, "nearest_atoms_Å": {"W": [2.6, 2.61, 2.62]}, "guest_off_its_site_Å": 0.17, "largest_move_of_a_host_atom_Å": 0.04, "the_cell's_moment_μB": 0, "highest_filled_orbital": {"eV": 0.61, "percent_on_the_guest": 29}, "lowest_empty_orbital": {"eV": 1.93, "percent_on_the_guest": 0}}}}, "DD-RSH-CAM": {"moments_and_shares": "Hirshfeld's and Voronoi's, in our DFT code", "nearest_atoms_of_the_replaced_atom_Å": {"W": [2.52, 2.52, 2.52]}, "by_charge": {"0": {"nearest_atoms_Å": {"W": [2.47, 2.47, 2.47], "Se": [2.9]}, "guest_off_its_site_Å": 0.22, "largest_move_of_a_host_atom_Å": 0.18, "the_cell's_moment_μB": 0, "highest_filled_orbital": {"eV": -0.25, "percent_on_the_guest": 4}, "lowest_empty_orbital": {"eV": 0.92, "percent_on_the_guest": 37}}, "-1": {"nearest_atoms_Å": {"W": [2.53, 2.54, 2.55]}, "guest_off_its_site_Å": 0.02, "largest_move_of_a_host_atom_Å": 0.06, "the_cell's_moment_μB": 1, "moment_on_the_guest_μB": 0.42, "highest_filled_orbital": {"eV": 0.22, "percent_on_the_guest": 21}, "lowest_empty_orbital": {"eV": 1.2, "percent_on_the_guest": 34}}, "-2": {"nearest_atoms_Å": {"W": [2.61, 2.62, 2.62]}, "guest_off_its_site_Å": 0.17, "largest_move_of_a_host_atom_Å": 0.04, "the_cell's_moment_μB": 0, "highest_filled_orbital": {"eV": 0.61, "percent_on_the_guest": 29}, "lowest_empty_orbital": {"eV": 1.93, "percent_on_the_guest": 0}}}}}, "structure": {"host": {"relaxed_in": "r²SCAN+rVV10", "relaxed_by": "our DFT code", "cell": {"a": 3.3, "c": 13.151}, "sites": [["W", "2c", "1/3", "2/3", 0.25], ["Se", "4f", "1/3", "2/3", 0.6234]], "starting_structure": "a measured one from the Crystallography Open Database"}, "defect_in_r²SCAN+rVV10": {"supercell_vectors_Å": [[9.9, 0.0, 0.0], [4.95, 8.574, 0.0], [0.0, 0.0, 13.151]], "the_16_nearest_atoms_from_the_guest_by_charge_Å": {"0, not settled": [["W", -1.77, -1.02, 1.37], ["W", 1.76, -1.04, 1.37], ["W", -0.02, 2.05, 1.37], ["Se", -0.01, -0.01, 2.9], ["Se", 1.65, 2.86, -0.3], ["Se", 3.31, -0.01, -0.3], ["Se", -1.69, 2.87, -0.3], ["Se", 1.64, -2.9, -0.31], ["Se", -3.33, -0.01, -0.3], ["Se", -1.67, -2.89, -0.3], ["Se", -0.01, 1.88, -3.48], ["Se", 1.63, -0.96, -3.48], ["Se", -1.65, -0.96, -3.48], ["W", 3.28, 1.89, 1.38], ["W", -3.29, 1.88, 1.38], ["W", -0.01, -3.79, 1.38]], "-1": [["W", -1.66, -0.96, 1.65], ["W", 1.67, -0.97, 1.66], ["W", 0.0, 1.94, 1.66], ["Se", 0.0, 0.0, 3.28], ["Se", 3.29, 0.0, 0.0], ["Se", 1.64, 2.85, 0.0], ["Se", -1.66, 2.85, 0.0], ["Se", -3.3, 0.0, 0.0], ["Se", -1.65, -2.86, 0.0], ["Se", 1.64, -2.87, 0.0], ["Se", -1.63, -0.94, -3.19], ["Se", 1.65, -0.94, -3.19], ["Se", 0.01, 1.9, -3.19], ["W", 0.0, -3.81, 1.66], ["W", 3.31, 1.91, 1.66], ["W", -3.31, 1.91, 1.66]], "-2": [["W", -1.62, -0.93, 1.81], ["W", 1.64, -0.94, 1.82], ["W", 0.01, 1.89, 1.82], ["Se", -3.28, 0.0, 0.15], ["Se", 3.28, 0.0, 0.15], ["Se", 1.64, 2.84, 0.16], ["Se", -1.64, -2.84, 0.15], ["Se", -1.64, 2.84, 0.17], ["Se", 1.64, -2.84, 0.16], ["Se", 0.0, 0.0, 3.47], ["Se", -1.64, -0.95, -3.05], ["Se", 1.65, -0.94, -3.06], ["Se", 0.01, 1.9, -3.06], ["W", -3.3, 1.91, 1.81], ["W", 0.0, -3.82, 1.81], ["W", 3.31, 1.91, 1.81]]}}}, "notes": {"on all the methods": ["Charges from +2 to −2 were calculated, in a supercell of 54 atoms whose images lie 9.9 Å apart. There, at one mean-value k-point, away from Γ, VASP relaxed 62 defect structures with PBEsol, and then, with r²SCAN+rVV10, the best at each charge that the defect held. A relaxation stops, often at its first step in the second functional, once it is predicted to gain under 4 meV more in the first or 8 meV in the second (16 after its first step), and that gain is counted. One that runs out of steps may have up to 50 meV left. The size correction (after Kumagai and Oba) uses a static permittivity of 6.4 to 14.6 by axis. That correction takes the crystal as uniform, and served for the search's comparisons of sites, structures and spins in PBEsol and r²SCAN+rVV10, and for relaxation energies. For the formation energies and levels it was then replaced, in each functional and supercell, by a like correction for a Gaussian charge in a stack of dielectric slabs, one for each layer, with 0.7 Å of vacuum between them and the same overall permittivities. That includes a dipole across the nearest gap between layers, whose size was matched to the far atoms' potentials. None of the tests against measurements used the slabs. Of the structures in PBEsol, 32 began from random distortions, at charges of +1, 0, −1 and −2. Where PBEsol left other forms near the best there, the lowest few were relaxed in r²SCAN+rVV10 too. Last, eight in PBEsol began from the best structure of a nearby charge. That stage found no clearly lower state that is counted.", "Only the nearest neighbours are listed, so longer bonds may be left out.", "Every value leaves out spin–orbit coupling, which in r²SCAN+rVV10 narrows the host's gap by 0.08 eV (7%).", "The host was relaxed with its symmetry kept. On a coarser k-mesh that both codes took, VASP's gap with the supercell's PAW files differs from our DFT code's in HSE06 by +0.019 eV (+1.3%), and in DD-RSH-CAM by +0.040 eV (+2.7%).", "DD-RSH-CAM's share of exact exchange comes from the electronic permittivity in r²SCAN, and wasn't made self-consistent. Fitted to the screening in the random-phase approximation on r²SCAN's bands, its inverse range is 1.36 Å⁻¹.", "The search can still miss a lower structure. In 91 settled defects of a random sample, twelve further random starting structures at each charge that they held lowered the least energy at some Fermi level by over 0.1 eV in 11, in r²SCAN's first supercell. The median of those falls was 0.4 eV (17% of the gap), and the largest 1.9 eV. Counting unstable charges too, 27 of 424 states fell by over 0.1 eV. This record's values include no such further random structures.", "To scale any error here, 0.1 eV is 6.7% of this crystal's gap in HSE06. The tests and other runs of ours that the methods' notes cite mostly used earlier builds of the programs."], "on r²SCAN+rVV10": ["Aligned by the mean electrostatic potential, HSE06's valence-band top lies 0.20 eV below r²SCAN+rVV10's, and its conduction-band bottom 0.18 eV above r²SCAN+rVV10's, whose gap is 1.12 eV with the supercell's settings. Unless it is said below, a deep level stays put while those edges move, so its depth changes by that edge's shift.", "With r²SCAN+rVV10, VASP also relaxed the states that are stable or nearly so in a larger supercell, of 114 atoms whose images lie 14.4 Å apart, and corrected them likewise. That changed their energies by −0.10 eV at +1, −0.02 eV at 0, 0.00 eV at −1 and +0.02 eV at −2. In that cell they and the perfect crystal were last relaxed with four k-points in place of one, which by itself changed their energies by up to 0.02 eV, except that a state with a trapped or a widely spread carrier kept one, and takes that change from a state without it. The results include those changes, while the structures and the relaxation that follows a capture are the first cell's. Any other charge takes the change of the nearest one that was repeated. Counting from the valence-band top, the first cell alone gave (0/−1) at 0.41 eV; (−1/−2) at 1.05 eV.", "No positive state was found to be stable in the gap (though the crossing (+1/0) lies only 0.31 eV inside the valence band).", "At a charge of −2, it has 3 W at 2.62 Å, where Se had 3 W at 2.53 Å. At a charge of −1, with one unpaired electron and 34% of the atoms' spin on one Ge, it has 3 W at 2.54 Å, where Se had 3 W at 2.53 Å. At a charge of 0, it has 3 W at 2.46 Å and 1 Se at 2.90 Å, where Se had 3 W at 2.53 Å.", "The atoms then move, by 4.1 amu^½ Å in mass-weighted distance, and give 0.32 eV to phonons, so the emission peaks at 0.75 eV. By the forces that set off that motion, the phonons' mean energy is 21 meV, and so the Huang–Rhys factor is 15. That makes the band 0.19 eV wide at half its height in the cold, and 0.31 eV at 300 K. The two states' parabolas cross 0.45 eV up, which is the classical barrier to capture without light. Any error in HSE06's gap passes into these energies. Stiff modes rule the phonons' mean energy, so the Huang–Rhys factor is a lower bound. In our tests of an earlier version of this method in GaN, emission peaks were 0.15 to 0.9 eV too low, or 4 to 26% of its gap.", "Each layer's mean position in its plane was held, since in a supercell one defect can make whole layers slide, as it couldn't in a large crystal. The spin isn't settled, since in the first supercell, with two unpaired electrons the charge of 0 lies only about 0.13 eV higher than with none.", "These further numbers aren't settled. At a charge of −1 the search for a trapped hole found one that is bound by 0.71 eV, but only 21% of it lies on its leading atom. The distortion that traps the hole costs 0.11 eV, so that its light would peak at 0.69 eV.", "At a charge of +2 and +1, where it isn't stable, the last carriers may be the band's own, which only so small a cell holds near the defect.", "The chemical potentials rest on energies at 0 K in r²SCAN+rVV10, by our DFT code, of the elements, the host and any competing phases, each relaxed within its symmetry and searched for lower magnetic states in small cells. Those phases were picked from lists of known and predicted crystals by earlier calculations and learned potentials' estimates, so one may have been missed. Unmeasured cells that seem to be only the host with a little of the guest weren't counted."], "on HSE06": ["Our DFT code then relaxed the perfect cell and seven of the defect's structures in HSE06, on the same lattice but without dispersion forces. The perfect cell's atoms moved by up to 0.01 Å, which gained 0.03 eV, and the defect's structures were given the same moves beforehand. The valence-band top and the gap of 1.51 eV are HSE06's by our DFT code for the crystal's own cell, whose atoms were relaxed likewise, but on a k-mesh and with its symmetry kept. That widened the gap by 0.01 eV.", "At each structure's end our DFT code searched for a lower electronic state, with the net spin free. The atoms were held in that search, so it can miss a state that is lower only once they have moved. For the states that count it found none more than 0.03 eV lower.", "With r²SCAN+rVV10, VASP also relaxed the states that are stable or nearly so in a larger supercell, of 114 atoms whose images lie 14.4 Å apart, and corrected them likewise. That changed their energies by −0.10 eV at +1, −0.02 eV at 0, 0.00 eV at −1 and +0.02 eV at −2. In that cell they and the perfect crystal were last relaxed with four k-points in place of one, which by itself changed their energies by up to 0.02 eV, except that a state with a trapped or a widely spread carrier kept one, and takes that change from a state without it. HSE06 wasn't run in that cell, and its energies at those charges are given the same changes. Any other charge takes the change of the nearest one that was repeated.", "As the Fermi level rises through the gap, the defect's charge goes from 0 to −1, then −2. (0/−1) lies 0.41 eV above the valence-band top and 1.11 eV below the conduction-band bottom. (−1/−2) lies 1.05 eV above the valence-band top and 0.46 eV below the conduction-band bottom. No positive state was found to be stable in the gap (though the crossing (+1/0) lies only 0.23 eV inside the valence band).", "At a charge of −2, it has 3 W at 2.61 Å, where Se had 3 W at 2.52 Å. At a charge of −1, with one unpaired electron and 43% of the atoms' spin on one Ge, it has 3 W at 2.54 Å, where Se had 3 W at 2.52 Å. At a charge of 0, it has 3 W at 2.46 Å and 1 Se at 2.88 Å, where Se had 3 W at 2.52 Å.", "The defect's own relaxation in HSE06 gained 0.01 eV at +2, 0.00 eV at +1, 0.00 eV at 0, 0.00 eV at −1 and 0.00 eV at −2.", "At a charge of −2 the defect can capture a hole from the valence-band top, which frees 1.05 eV. The atoms then move, by 2.2 amu^½ Å in mass-weighted distance, and give 0.17 eV to phonons, so the emission peaks at 0.89 eV. By the forces that set off that motion, the phonons' mean energy is 22 meV, and so the Huang–Rhys factor is 7.6. That makes the band 0.14 eV wide at half its height in the cold, and 0.22 eV at 300 K. The two states' parabolas cross 1.2 eV up, which is the classical barrier to capture without light. Any error in HSE06's gap passes into these energies. Stiff modes rule the phonons' mean energy, so the Huang–Rhys factor is a lower bound. This hybrid's light, as it's calculated here, wasn't checked against measurement.", "Each layer's mean position in its plane was held, since in a supercell one defect can make whole layers slide, as it couldn't in a large crystal."], "on DD-RSH-CAM": ["Our DFT code then relaxed the perfect cell and seven of the defect's structures in DD-RSH-CAM, on the same lattice but without dispersion forces. The perfect cell's atoms moved by up to 0.01 Å, which gained 0.02 eV, and the defect's structures were given the same moves beforehand. The valence-band top and the gap of 1.51 eV are DD-RSH-CAM's by our DFT code for the crystal's own cell, whose atoms were relaxed likewise, but on a k-mesh and with its symmetry kept. That widened the gap by 0.01 eV. DD-RSH-CAM's share of exact exchange falls from 100% at short range to 8% at long range, which is the inverse of the crystal's electronic permittivity, and is half way between at 0.4 Å. Where a band edge is made of d levels whose shell isn't full, DD-RSH-CAM's gap can be far too wide: by 1 to 3 eV in the monoxides from MnO to NiO (Liu et al., 2020, J. Phys.: Condens. Matter 32, 015502). In our tests it is 0.7 eV too wide in TiO₂, whose shell is empty, and in LiCoO₂, whose cobalt has no moment, it is 6.5 eV where HSE06 gives 4.2.", "At each structure's end our DFT code searched for a lower electronic state, with the net spin free. The atoms were held in that search, so it can miss a state that is lower only once they have moved. For the states that count it found none more than 0.03 eV lower.", "With r²SCAN+rVV10, VASP also relaxed the states that are stable or nearly so in a larger supercell, of 114 atoms whose images lie 14.4 Å apart, and corrected them likewise. That changed their energies by −0.10 eV at +1, −0.02 eV at 0, 0.00 eV at −1 and +0.02 eV at −2. In that cell they and the perfect crystal were last relaxed with four k-points in place of one, which by itself changed their energies by up to 0.02 eV, except that a state with a trapped or a widely spread carrier kept one, and takes that change from a state without it. DD-RSH-CAM wasn't run in that cell, and its energies at those charges are given the same changes. Any other charge takes the change of the nearest one that was repeated.", "No positive state was found to be stable in the gap (though the crossing (+1/0) lies only 0.17 eV inside the valence band).", "At a charge of −2, it has 3 W at 2.62 Å, where Se had 3 W at 2.52 Å. At a charge of −1, with one unpaired electron and 42% of the atoms' spin on one Ge, it has 3 W at 2.54 Å, where Se had 3 W at 2.52 Å. At a charge of 0, it has 3 W at 2.47 Å and 1 Se at 2.90 Å, where Se had 3 W at 2.52 Å.", "The defect's own relaxation in DD-RSH-CAM gained 0.02 eV at +2, 0.00 eV at +1, 0.01 eV at 0, 0.01 eV at −1 and 0.00 eV at −2.", "At a charge of −2 the defect can capture a hole from the valence-band top, which frees 1.05 eV. The atoms then move, by 2.1 amu^½ Å in mass-weighted distance, and give 0.14 eV to phonons, so the emission peaks at 0.91 eV. By the forces that set off that motion, the phonons' mean energy is 21 meV, and so the Huang–Rhys factor is 6.6. That makes the band 0.13 eV wide at half its height in the cold, and 0.20 eV at 300 K. The two states' parabolas cross 1.5 eV up, which is the classical barrier to capture without light. Any error in DD-RSH-CAM's gap passes into these energies. Stiff modes rule the phonons' mean energy, so the Huang–Rhys factor is a lower bound. This hybrid's light, as it's calculated here, wasn't checked against measurement.", "Each layer's mean position in its plane was held, since in a supercell one defect can make whole layers slide, as it couldn't in a large crystal."]}, "run_times": ["HSE06 single point, with a search for lower states, in our DFT code (54 atoms): 301 s on 8 vCPUs (AMD EPYC).", "HSE06 relaxation, with a search for lower states, in our DFT code, 8 runs (54 atoms): 198 to 2,972 s each on 8 vCPUs (AMD EPYC, Intel Xeon).", "HSE06 band edges of the host in our DFT code (6 atoms): 7 s on 16 vCPUs (AMD EPYC).", "HSE06 relaxation of the host's own cell in our DFT code (6 atoms): 26 s on 8 vCPUs (Intel Xeon).", "HSE06 band edges of the host in our DFT code (6 atoms): 41 s on 8 vCPUs (Intel Xeon).", "DD-RSH-CAM single point, with a search for lower states, in our DFT code (54 atoms): 548 s on 8 vCPUs (AMD EPYC).", "DD-RSH-CAM relaxation, with a search for lower states, in our DFT code, 8 runs (54 atoms): 205 to 3,596 s each on 8 vCPUs (AMD EPYC, Intel Xeon).", "DD-RSH-CAM band edges of the host in our DFT code (6 atoms): 7 s on 16 vCPUs (AMD EPYC).", "DD-RSH-CAM relaxation of the host's own cell in our DFT code (6 atoms): 17 s on 8 vCPUs (Intel Xeon).", "DD-RSH-CAM band edges of the host in our DFT code (6 atoms): 17 s on 8 vCPUs (AMD EPYC).", "HSE06 single point, with a search for lower states, in our DFT code (54 atoms): 20 s on one H100.", "DD-RSH-CAM single point, with a search for lower states, in our DFT code (54 atoms): 24 s on one H100.", "HSE06 single point of a reference in our DFT code, 2 runs (2 to 3 atoms): 20 to 25 s each on 8 vCPUs (AMD EPYC, Intel Xeon).", "r²SCAN+rVV10 single point, with a search for lower states, in our DFT code, 4 runs (54 atoms): 119 to 239 s each on 8 vCPUs (AMD EPYC, Intel Xeon).", "r²SCAN+rVV10 single point of a reference in our DFT code, 2 runs (2 to 3 atoms): 3 s each on 8 vCPUs (AMD EPYC).", "G₀W₀ of the host in our DFT code (6 atoms): 12 s on 16 vCPUs (AMD EPYC).", "G₀W₀ of a doped supercell in our DFT code, 2 runs (54 atoms): 50 to 53 s each on 16 vCPUs (AMD EPYC)."]}